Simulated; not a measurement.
{"formula": "C13H19NO7", "space_group": "P2_1", "property": "band gap", "method": {"name": "HSE06, without phonons or spin–orbit coupling, but for the values that name the coupling", "program": "dft", "known_error": "In our tests on crystals of molecules or rare-gas atoms, HSE06's gap was 2 to 4.6 eV narrower than our G₀W₀'s and 3.8 narrower than one measured band gap, though 0.3 above one edge of absorption."}, "notes": ["Coordinates of k are in the reciprocal axes of the conventional cell."], "structure": {"cell": {"a": 8.133, "b": 7.771, "c": 10.997, "beta": 107.56}, "sites": [["C", "2a", 0.005, 0, 0.058], ["C", "2a", 0.0259, 0.9239, 0.8516], ["C", "2a", 0.0728, 0.2535, 0.5046], ["C", "2a", 0.0633, 0.7482, 0.4281], ["C", "2a", 0.116, 0.9583, 0.9821], ["C", "2a", 0.1385, 0.8956, 0.2642], ["C", "2a", 0.1497, 0.4296, 0.1921], ["C", "2a", 0.1719, 0.5066, 0.9893], ["C", "2a", 0.2436, 0.7692, 0.5216], ["C", "2a", 0.2852, 0.5498, 0.9097], ["C", "2a", 0.3203, 0.9283, 0.3495], ["C", "2a", 0.374, 0.7853, 0.4484], ["C", "2a", 0.4353, 0.4862, 0.1724], ["H", "2a", 0.0517, 0.1488, 0.4357], ["H", "2a", 0.0634, 0.3772, 0.455], ["H", "2a", 0.0565, 0.6252, 0.3774], ["H", "2a", 0.0981, 0.8875, 0.7874], ["H", "2a", 0.1314, 0.7778, 0.2071], ["H", "2a", 0.2222, 0.399, 0.2895], ["H", "2a", 0.2082, 0.574, 0.8119], ["H", "2a", 0.264, 0.3331, 0.6473], ["H", "2a", 0.2475, 0.889, 0.5762], ["H", "2a", 0.3191, 0.0505, 0.3993], ["H", "2a", 0.3621, 0.664, 0.9475], ["H", "2a", 0.3753, 0.4451, 0.9105], ["H", "2a", 0.3787, 0.6624, 0.3997], ["H", "2a", 0.3722, 0.9572, 0.1851], ["H", "2a", 0.3776, 0.2928, 0.5081], ["H", "2a", 0.3964, 0.6032, 0.6422], ["H", "2a", 0.4694, 0.433, 0.2682], ["H", "2a", 0.4732, 0.6215, 0.1775], ["H", "2a", 0.5019, 0.4167, 0.1153], ["O", "2a", 0.0235, 0.8848, 0.3376], ["O", "2a", 0.0846, 0.0385, 0.1838], ["O", "2a", 0.2415, 0.2332, 0.5919], ["O", "2a", 0.2781, 0.9505, 0.0294], ["O", "2a", 0.2733, 0.6244, 0.6031], ["O", "2a", 0.4379, 0.9395, 0.2773], ["O", "2a", 0.4624, 0.3193, 0.4631], ["N", "2a", 0.2477, 0.4714, 0.1161]], "relaxed_in": "r²SCAN+rVV10", "starting_structure": "a measured one from the Crystallography Open Database"}, "values": {"band_gap_eV": 4.65, "gap_type": "direct", "valence_top_at": "zone-boundary point k = (0.5, 0, 0)", "conduction_bottom_at": "zone-boundary point k = (0.5, 0, 0)", "least_direct_gap_eV": 4.65, "band_gap_with_spin_orbit_eV": 4.65}, "ground_state": {"method": "r²SCAN+rVV10", "program": "dft", "energy_above_hull_meV_per_atom": 214, "band_gap_eV": 3.83, "magnetic_order": "none"}, "notes_on_the_results": {"notes": ["The conduction bands are as low at the zone-boundary point k = (0.5, 0, −0.5), to within 0.01 eV.", "Spin–orbit coupling doesn't change the gap in r²SCAN on this structure, and so is taken not to change HSE06's.", "The remaining notes are on the crystal's structure and ground state.", "Its volume ends 6% smaller than in the measured structure from which it began. The calculation leaves out thermal and zero-point expansion."]}, "run_times": {"this_property": ["HSE06 single point with band energies (80 atoms, 12 k-points, bands at 6 k-points): 61 s on 32 vCPUs (Intel Xeon).", "r²SCAN single point, 2 runs (80 atoms): 24 s (18 k-points) and 49 s (60 k-points) on 16 vCPUs (Intel Xeon).", "r²SCAN single point with band energies, 2 runs (80 atoms, 18 k-points): 51 s (bands at 44 k-points) and 77 s (bands at 34 k-points) on 16 vCPUs (Intel Xeon).", "r²SCAN+SOC single point with band energies (80 atoms, 18 k-points, with a search for the band edges over many further k-points): 6.0 min on 16 vCPUs (Intel Xeon).", "Together these used 3.0 vCPU-hours.", "Of these, the runs added for a study of the band edges with spin–orbit coupling (methods run: r²SCAN, r²SCAN+SOC) used 2.5 vCPU-hours.", "A calculation may also rest on runs that weren't added for it."]}}